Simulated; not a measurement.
{"formula": "SrPbO3", "space_group": "Pnma", "property": "band gap under pressure", "method": {"name": "r²SCAN, from cells of slightly less and more volume with the shape and atoms relaxed, at 0 K", "program": "dft", "known_error": "In our tests of r²SCAN on nine mostly stiff crystals without moments, the gap's dE/d ln V was on average 1.0 eV from the measured one and its dE/dP 7 meV per GPa, though a soft crystal's error per GPa can be many times that."}, "notes": ["The slopes leave out spin–orbit coupling, which can change them."], "caution": "The crystal's structure or ground state is in some doubt; see the notes after the results.", "values": {"gap_slope_with_pressure_meV_per_GPa": 24.4, "gap_slope_with_log_volume_eV": -3.02, "least_direct_gap_slope_with_log_volume_eV": -3.02, "hydrostatic_bulk_modulus_GPa": 124}, "structure": {"cell": {"a": 6.013, "b": 8.355, "c": 5.876}, "sites": [["Sr", "4c", 0.0491, 0.25, 0.4875], ["Pb", "4a", 0, 0, 0], ["O", "4c", 0.4639, 0.25, 0.597], ["O", "8d", 0.2045, 0.5511, 0.7016]], "relaxed_in": "r²SCAN", "starting_structure": "a measured one from the Crystallography Open Database"}, "ground_state": {"method": "r²SCAN", "program": "dft", "energy_above_hull_meV_per_atom": 0, "band_gap_eV": 1.0, "band_gap_with_spin_orbit_eV": 0.98, "magnetic_order": "none"}, "notes_on_the_results": {"notes": ["With 2% less and more volume (steps of 0.02 in ln V), and the shape and atoms relaxed, the pressure changes by +2.60 and −2.36 GPa, which is a bulk modulus of 124 GPa. Each 1% of volume changes a by 0.31%, b by 0.35% and c by 0.33%.", "The r²SCAN gap changes by +63 meV when squeezed and by −58 meV when stretched, so dE/d ln V is −3.02 eV and dE/dP is 24.4 meV per GPa.", "The gap stays direct, so the least direct gap has nearly the same slope.", "The remaining notes are on the crystal's structure and ground state.", "Learned potentials relaxed some other structures of this formula and put them higher, and DFT didn't calculate them, so one may still be lower.", "At its size, the gap in r²SCAN is typically 20 to 40% too narrow, by our tests, and can be under half the real one."]}, "run_times": {"this_property": ["r²SCAN relaxation in a fixed cell, 6 runs (20 atoms, 144 k-points): from 11 s (1 step) to 21 s (3 steps) on 16 vCPUs (AMD EPYC), summing to 95 s.", "r²SCAN single point with band energies, 3 runs (20 atoms, bands at 47 k-points): from 8 s (36 k-points) to 11 s (72 k-points) on 16 vCPUs (AMD EPYC), summing to 30 s.", "Together these used 33 vCPU-minutes."]}}